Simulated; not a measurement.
{"formula": "C18H10CrO5", "space_group": "P-1", "property": "spin–orbit splittings at the band edges", "method": {"name": "r²SCAN with spin–orbit coupling", "program": "dft", "known_error": "In our tests on 11 semiconductors with no atom heavier than tellurium, r²SCAN's split-off energies were typically 5% under the measured ones (in Carrier and Wei, arXiv:cond-mat/0403409), while its gaps are usually too narrow, and its spin splittings have had only one test against measurement (Sakano et al., arXiv:1205.3005)."}, "notes": ["The bands, and so the gap, were made self-consistent with spin–orbit coupling, with no atom moved.", "The crystal has an inversion, which with time reversal keeps every level twofold, so no band's spins are split.", "Coordinates of k are in the reciprocal axes of the conventional cell.", "The remaining notes are on the crystal's structure and ground state.", "In a crystal of molecules, the gap in r²SCAN+rVV10 was typically 35 to 45% narrower than by G₀W₀ in our tests."], "structure": {"cell": {"a": 7.203, "b": 9.273, "c": 11.575, "alpha": 78.86, "beta": 79.04, "gamma": 70.52}, "sites": [["Cr", "2i", 0.0539, 0.1484, 0.1454], ["H", "2i", 0.0525, 0.5712, 0.4069], ["H", "2i", 0.1065, 0.8091, 0.1531], ["H", "2i", 0.1724, 0.0601, 0.7073], ["H", "2i", 0.1806, 0.2011, 0.365], ["H", "2i", 0.2835, 0.4325, 0.245], ["H", "2i", 0.2638, 0.3885, 0.7051], ["H", "2i", 0.4002, 0.9366, 0.5982], ["H", "2i", 0.3787, 0.5448, 0.8123], ["H", "2i", 0.4201, 0.8778, 0.1117], ["H", "2i", 0.459, 0.0724, 0.2186], ["C", "2i", 0.0181, 0.9186, 0.6595], ["C", "2i", 0.0232, 0.3538, 0.1359], ["C", "2i", 0.0363, 0.03, 0.7217], ["C", "2i", 0.1236, 0.8932, 0.1996], ["C", "2i", 0.1659, 0.1557, 0.9907], ["C", "2i", 0.1644, 0.1162, 0.3184], ["C", "2i", 0.1855, 0.8366, 0.5787], ["C", "2i", 0.1879, 0.8021, 0.9041], ["C", "2i", 0.2041, 0.5746, 0.3826], ["C", "2i", 0.2707, 0.6626, 0.4403], ["C", "2i", 0.301, 0.932, 0.1766], ["C", "2i", 0.3234, 0.041, 0.238], ["C", "2i", 0.3329, 0.4995, 0.2926], ["C", "2i", 0.3692, 0.8546, 0.5559], ["C", "2i", 0.4108, 0.4015, 0.6809], ["C", "2i", 0.4624, 0.6752, 0.4108], ["C", "2i", 0.4752, 0.4878, 0.74], ["C", "2i", 0.4763, 0.2281, 0.5275], ["O", "2i", 0.0038, 0.4837, 0.1314], ["O", "2i", 0.1366, 0.7393, 0.5257], ["O", "2i", 0.2376, 0.1577, 0.892], ["O", "2i", 0.3061, 0.2163, 0.5481], ["O", "2i", 0.3428, 0.771, 0.9345]], "relaxed_in": "r²SCAN+rVV10", "starting_structure": "a measured one from the Crystallography Open Database"}, "values": {"r²SCAN_gap_without_the_coupling_eV": 2.14, "r²SCAN_gap_with_the_coupling_eV": 2.14, "valence_top_at": "Γ", "conduction_bottom_at": "zone-boundary point k = (0.5, 0.5, 0.5)", "valence_spin_splitting_meV": 0, "valence_spin_splitting_coefficient_α_eV_Å": 0, "conduction_spin_splitting_meV": 0, "conduction_spin_splitting_coefficient_α_eV_Å": 0}, "ground_state": {"method": "r²SCAN+rVV10", "program": "dft", "energy_above_hull_meV_per_atom": 320, "magnetic_order": "none"}, "notes_on_the_results": {"notes": ["Without the coupling, neither edge is a threefold level that lies clear of the other bands, so no split-off energy is given.", "The remaining notes are on the crystal's structure and ground state.", "Its volume ends 5% smaller than in the measured structure from which it began. The calculation leaves out thermal and zero-point expansion."]}, "run_times": {"this_property": ["r²SCAN single point, 2 runs (68 atoms): 14 s (12 k-points) and 45 s (60 k-points) on 16 vCPUs (Intel Xeon).", "r²SCAN single point with band energies, 3 runs (68 atoms, 12 k-points): from 23 s (bands at 30 k-points) to 47 s (bands at 95 k-points) on 16 vCPUs (Intel Xeon), summing to 1.8 min.", "r²SCAN+SOC single point with band energies (68 atoms, 12 k-points, with a search for the band edges over many further k-points): 58 s on 16 vCPUs (Intel Xeon).", "Together these used 61 vCPU-minutes."]}}